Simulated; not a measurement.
{"formula": "Cu3PSe4", "space_group": "I-42m", "property": "point defect", "of": {"defect": "Se vacancy"}, "method": {"name": "DD-RSH-CAM supercell at one k-point, with the atoms held where r²SCAN left them after a search in PBEsol, and corrected for its size", "program": "VASP 6.6.1, with our DFT code for the band gap and the permittivities, and pydefect 0.10.1 for the correction", "known_error": "Seven anion vacancies' levels were 0.2 eV from measured ones on average."}, "notes": ["The remaining notes are on the crystal's structure and ground state.", "r²SCAN puts Cu's and Ag's filled d levels too high, so such a compound's gap is typically 0.6 to 1.1 eV too narrow, and can close."], "caution": "Some of these results are doubtful; see the notes after them.", "values": {"host_band_gap_eV": 1.05, "stable_charges": [0], "further_charges_may_be_stable": true, "transition_levels": []}, "structure": {"cell": {"a": 5.497, "c": 10.826}, "sites": [["Cu", "2a", 0, 0, 0], ["Cu", "4d", 0, 0.5, 0.25], ["P", "2b", 0, 0, 0.5], ["Se", "8i", 0.239, 0.239, 0.3767]], "relaxed_in": "r²SCAN", "starting_structure": "a calculated one from the Open Quantum Materials Database"}, "ground_state": {"method": "r²SCAN", "program": "our DFT code", "energy_above_hull_meV_per_atom": 0, "magnetic_order": "none"}, "notes_on_the_results": {"notes": ["Those differ slightly, which adds to the error of any difference between the runs, and can by itself fail a check.", "Charges from +2 to 0 were calculated, in a supercell of 48 atoms whose images lie 10.2 Å apart. There, at one mean-value k-point, away from Γ, VASP relaxed six defect structures with PBEsol, and then, with r²SCAN, the best at each charge that the defect held. A relaxation stops, often at its first step in the second functional, once it is predicted to gain under 4 meV more in the first or 8 meV in the second, and that gain is counted. One that runs out of steps may have up to 50 meV left. The size correction (after Kumagai and Oba) uses a static permittivity of 14.1 to 14.2 by axis, from our DFT code's perturbation theory with r²SCAN. That functional gives this crystal a direct gap of only 0.28 eV, so the permittivity is a rough one, from a coarse k-mesh that avoids the points of high symmetry.", "VASP then ran DD-RSH-CAM on one of the defect's structures and on the perfect cell, with the atoms held. Those are the states that were stable in r²SCAN or might become so, and the hybrid hasn't tested any other charge. The valence-band top is the perfect cell's highest level, moved by r²SCAN's step from its k-point to the true top, and the gap of 1.0 eV is DD-RSH-CAM's by our DFT code. DD-RSH-CAM's share of exact exchange falls from 100% at short range to 6% at long range, which is the inverse of the crystal's electronic permittivity, and is half way between at 0.4 Å. In our tests DD-RSH-CAM gives Cu₂O its measured gap, but makes those of CuCl, CuBr and CuI 0.5 to 0.8 eV too wide.", "The defect is neutral at every Fermi level, with no level found in the gap. No positive state was found to be stable in the gap. No negative state was found to be stable in the gap.", "Counting from the valence-band top, the study from r²SCAN's energies, in HSE06's gap of 1.0 eV, has no level in the gap.", "At a charge of 0, its nearest P (at first 2.29 Å away) moves about 0.25 Å inwards, and its 3 nearest Cu (at first 2.38 to 2.43 Å away) move about 0.65 Å outwards.", "At a charge of 0, DD-RSH-CAM leaves a force of 0.8 eV/Å, net of any in the perfect cell, on an atom, so that state might gain up to some tenths of an eV by relaxing.", "No run was made at a negative charge, since the search stops where PBEsol shows no level of the defect's own for more electrons, so such a state isn't ruled out.", "Another form of this crystal is 4 meV per atom lower, so this one may be unstable to a distortion that this supercell can't hold."]}, "run_times": {"this_property": ["Our DFT code, r²SCAN DFPT permittivity and Born charges with their ground state (8 atoms, 245 k-points, further k-points of its own for the field's response): 52 s on 16 vCPUs (AMD EPYC).", "Our DFT code, RPA@r²SCAN dielectric matrix at one q-point with its ground state (8 atoms, 4 k-points, 682 empty bands, 150 eV screening cutoff): 12 s on 16 vCPUs (AMD EPYC).", "Our DFT code, DD-RSH-CAM single point (8 atoms, 5×5×5 k-mesh): 72 s on 16 vCPUs (AMD EPYC).", "Our DFT code, DD-RSH-CAM's screened stand-in single point with band energies (8 atoms, 5×5×5 k-mesh, bands at 3 k-points): 1.7 min on 16 vCPUs (AMD EPYC).", "Our DFT code, r²SCAN single point (8 atoms, 75 k-points): 7 s on 4 vCPUs (AMD EPYC).", "Our DFT code, HSE06 single point with band energies (8 atoms, 5×5×5 k-mesh, bands at 3 k-points): 78 s on 16 vCPUs (AMD EPYC).", "Our DFT code, HSE06 single point (8 atoms, 5×5×5 k-mesh): 36 s on 16 vCPUs (AMD EPYC).", "Our DFT code, r²SCAN single point with band energies (8 atoms, 147 k-points, bands at 4 k-points): 11 s on 4 vCPUs (AMD EPYC).", "Our DFT code, r²SCAN DFPT permittivity and Born charges with their ground state (8 atoms, 75 k-points): 13 min on 4 vCPUs (AMD EPYC).", "Our DFT code, r²SCAN DFPT Γ-point phonons with their ground state (8 atoms, 75 k-points): 15 min on 16 vCPUs (AMD EPYC).", "pydefect, finite-size charge corrections, 3 runs: 2 s each on 4 vCPUs (Intel Xeon), summing to 6 s.", "Its runs, timed or not, include those on the perfect crystal, and the semilocal search for the defect's structures."]}}